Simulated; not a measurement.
{"formula": "VMn4Ga3", "space_group": "P4/mmm", "property": "orbital make-up of the electronic states", "method": {"name": "r²SCAN, with Löwdin's projections of the states", "program": "our DFT code", "known_error": "In our tests on 61 crystals, our DFT code and VASP agreed within 0.05 eV on a centre and 1 point on a share nine times in ten, but another choice of orbitals often changes a share by 10 to 60% of itself, and typically moves a centre by 0.1 eV, or by 0.3 for an early metal's d and 0.7 for a metal's p."}, "notes": ["Our DFT code projects the states on free atoms' orbitals, made orthogonal by Löwdin's method, and our own script averages over energy, so counts and shares are approximate.", "A shell's centre is the mean energy of the middle 80% of its filled states, over all its element's atoms, and its marks are the means around their 10% and 90% points. Its count includes its share of the bonds, so a formally empty shell has one too.", "Energies are from the Fermi level, and states are counted down to −12 eV, or −17 for V 3d, Ga 4s and Ga 4p. A shell may have gaps between its marks, so its centre is a mean and needn't be a level. Weight in a distant band can pull a mark far out, and the centre too.", "Densities of states are of both spins, and are converged to about 5%, except beside narrow peaks and in dips. Those at the Fermi level are averaged over about 0.1 eV, so beside a steep edge they take in its tail.", "The rest of the states lies in shells that aren't named, such as most elements' outer s, or in no orbital, as between the atoms. Most metals' empty p shells aren't projected on, so their neighbours' counts and shares take in part of that weight.", "The remaining notes are on the crystal's structure and ground state.", "r²SCAN can give a metal moments that are too large, or that the real one lacks, and can choose the wrong order.", "r²SCAN's large moments on Mn made several metals' volumes over 5% too large in our tests."], "values": {"filled_shells": {"V 3d": {"electrons_per_atom": 3.9, "centre_eV": -2.09, "lower_mark_eV": -3.8, "upper_mark_eV": -0.9}, "Mn 3d": {"electrons_per_atom": 5.7, "centre_eV": -2.99, "lower_mark_eV": -4.6, "upper_mark_eV": -1.1}, "Ga 4s": {"electrons_per_atom": 1.2, "centre_eV": -7.44, "lower_mark_eV": -10.1, "upper_mark_eV": -3.0}, "Ga 4p": {"electrons_per_atom": 2.6, "centre_eV": -3.96, "lower_mark_eV": -8.1, "upper_mark_eV": -1.1}}, "states_at_the_fermi_level_per_eV_per_atom": 0.32, "mean_states_per_eV_per_atom_in_ranges_from_the_fermi_level": {"−1.5 to 0 eV": 0.51, "−0.3 to 0 eV": 0.37, "0 to 0.3 eV": 0.41, "0 to 1.5 eV": 0.8}, "shares_at_the_fermi_level_percent": {"Mn 3d": 55, "Ga 4p": 21, "V 3d": 10, "Ga 4s": 5, "the rest": 10}, "states_at_the_fermi_level_per_eV_per_atom_of_its_element": {"V 3d": 0.25, "Mn 3d": 0.35, "Ga 4s": 0.042, "Ga 4p": 0.18}}, "structure": {"cell": {"a": 3.134, "c": 11.579}, "sites": [["V", "1a", 0, 0, 0], ["Mn", "2h", 0.5, 0.5, 0.122], ["Mn", "2h", 0.5, 0.5, 0.3754], ["Ga", "1b", 0, 0, 0.5], ["Ga", "2g", 0, 0, 0.2454]], "relaxed_in": "r²SCAN", "starting_structure": "a calculated one from the Alexandria database"}, "ground_state": {"method": "r²SCAN", "program": "our DFT code", "energy_above_hull_meV_per_atom": 54, "magnetic_order": "ferrimagnetic"}, "notes_on_the_results": {"notes": ["Within 1.5 eV of the Fermi level the density of states, per eV and atom and averaged over about 0.1 eV, is highest (1.20) at the upper end of that range. Within 1.5 eV of the Fermi level it is lowest (0.32) at the Fermi level."]}, "run_times": {"this_property": ["Our DFT code, r²SCAN single point with density of states (8 atoms, 363 k-points, 2,646-point k-mesh for the density of states, spin-polarised): 38 s on 16 vCPUs (Intel Xeon)."]}}